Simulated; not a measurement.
{"series": "X• + NH₃ → X–NH₂ + H (X is the site's own atom), at the dangling bond that H102 leaves in a stack of HfO₂/SiO₂ on Si(001), and in stacks of the same bonding, by the channel's share of Ge", "what_changes": "the channel's share of Ge", "about": "These values are gathered from the members' own records, and the series may have further members that aren't given here. A pair of members is compared in the methods that have both. The methods disagree on it if two put it in opposite orders, each by more than any stated margin, and it's otherwise too close to tell if one is within that margin. Signs are counted likewise. A percentage is null where the mean size is within the margin. Agreement between methods doesn't show that they're right.", "quantities": [{"quantity": "the reverse barrier, in eV", "methods_and_checks": ["Plane-wave PAW DFT, with waves that fade out about a cutoff of 510 eV and end at 561, the one k-point (¼, ¼, ¼) and 0.01 eV of Gaussian smearing. A learned potential proposed each route, and r²SCAN and HSE06 each relaxed its ends and its elastic band, unless a member's note says otherwise. The other hybrids are single points on HSE06's path, and the other functionals on r²SCAN's. Each member has its own lowest route, so the partner atoms can differ, as well as what the series changes. A route has a start and an end. Each is this route's own local minimum, with the reactants or the products side by side, and their lowest form can lie well under it. A site alone was relaxed once from the clean stack's structure, with no search for lower forms. Against 10 measured activation energies of H₂'s reaction with dangling bonds and of the H's loss, with zero-point terms, HSE06 was 0.35 eV off on average (16% of their size). That missed our marks, but beat predicting no change between like cases. The others' mean misses were: HISS 0.36 eV (17%), r²SCAN 0.39 eV (18%). At the Si and Ge of a channel, its barriers counted from H₂ in the gas were on average 0.33 eV too low (21%), and its energies to free an H atom 0.48 eV too high (18%). Some of the measured barriers count from H₂ dissolved in the oxide, which could move that first error by 0.1 eV (6%) either way. Those are all in Si, SiGe, SiC or SiO₂, and no other material's, passivant's or step's energy was checked."], "members": [{"member": "0%: a dangling bond on Si, backed by two Si and one O, with Si", "note": "In HSE06 and r²SCAN the step between the relaxed ends differs from its name, as Si91–N290 is bonded at both ends. In HSE06 and r²SCAN the H that is given off ends bonded to Si92, and not as a free atom. In HSE06 and r²SCAN an atom over 5 Å away moves by over 0.4 Å between the ends, so the energies may include a change in the stack itself. In r²SCAN another route's end, with the products placed otherwise, lies 0.24 eV under this one's, so the barrier from there is that much higher.", "HSE06": 0.86, "HISS": 1.07, "LC-ωPBE": 1.14, "r²SCAN": 0.86, "r²SCAN+rVV10": 0.86, "RPBE": 0.65}, {"member": "25%: a dangling bond on Si, backed by one Ge, one O and one Si, with Si₀.₇₅Ge₀.₂₅", "note": "In HSE06 and r²SCAN the step between the relaxed ends differs from its name, as Si91–N290 is bonded at both ends. In HSE06 and r²SCAN the H that is given off ends bonded to Si84, and not as a free atom. In r²SCAN another route's end, with the products placed otherwise, lies 0.90 eV under this one's, so the barrier from there is that much higher.", "HSE06": 0.23, "HISS": 0.36, "LC-ωPBE": 0.42, "r²SCAN": 0.24, "r²SCAN+rVV10": 0.23, "RPBE": 0.11}, {"member": "50%: a dangling bond on Si, backed by one Ge, one O and one Si, with Si₀.₅Ge₀.₅", "note": "In HSE06 the molecule starts bonded to Hf140, 1.70 eV under the separated parts, so the barrier from the start includes freeing it from there. In HSE06 and r²SCAN the H that is given off ends bonded to Si89, and not as a free atom. In HSE06 the path passes a well of at least 0.42 eV, so it is more than one step, and only one of its tops was climbed.", "HSE06": 1.49, "HISS": 1.62, "LC-ωPBE": 1.61, "r²SCAN": 1.56, "r²SCAN+rVV10": 1.56, "RPBE": 1.5}], "agreement": {"margin": 0.05, "all methods": {"on_each_member's_sign": {"agree": 3, "disagree": 0}, "on_each_pair's_order": {"agree": 3, "disagree": 0}}, "HISS against HSE06": {"on_each_member's_sign": {"agree": 3, "disagree": 0}, "on_each_pair's_order": {"agree": 3, "disagree": 0}, "mean_difference": 0.157, "mean_absolute_difference_as_percent_of_the_mean_size": 18.2, "mean_absolute_difference_in_changes_between_members_as_percent_of_their_mean_size": 6.3}, "LC-ωPBE against HSE06": {"on_each_member's_sign": {"agree": 3, "disagree": 0}, "on_each_pair's_order": {"agree": 3, "disagree": 0}, "mean_difference": 0.197, "mean_absolute_difference_as_percent_of_the_mean_size": 22.9, "mean_absolute_difference_in_changes_between_members_as_percent_of_their_mean_size": 12.7}, "r²SCAN against HSE06": {"on_each_member's_sign": {"agree": 3, "disagree": 0}, "on_each_pair's_order": {"agree": 3, "disagree": 0}, "mean_difference": 0.0267, "mean_absolute_difference_as_percent_of_the_mean_size": 3.1, "mean_absolute_difference_in_changes_between_members_as_percent_of_their_mean_size": 5.6}, "r²SCAN+rVV10 against HSE06": {"on_each_member's_sign": {"agree": 3, "disagree": 0}, "on_each_pair's_order": {"agree": 3, "disagree": 0}, "mean_difference": 0.0233, "mean_absolute_difference_as_percent_of_the_mean_size": 2.7, "mean_absolute_difference_in_changes_between_members_as_percent_of_their_mean_size": 5.6}, "RPBE against HSE06": {"on_each_member's_sign": {"agree": 3, "disagree": 0}, "on_each_pair's_order": {"agree": 3, "disagree": 0}, "mean_difference": -0.107, "mean_absolute_difference_as_percent_of_the_mean_size": 13.2, "mean_absolute_difference_in_changes_between_members_as_percent_of_their_mean_size": 17.5}}}, {"quantity": "the top's height over the separated reactants, with the site neutral, any molecule in the gas and any carrier at the band edge of the material that each member names, in eV", "methods_and_checks": ["Plane-wave PAW DFT, with waves that fade out about a cutoff of 510 eV and end at 561, the one k-point (¼, ¼, ¼) and 0.01 eV of Gaussian smearing. A learned potential proposed each route, and r²SCAN and HSE06 each relaxed its ends and its elastic band, unless a member's note says otherwise. The other hybrids are single points on HSE06's path, and the other functionals on r²SCAN's. Each member has its own lowest route, so the partner atoms can differ, as well as what the series changes. A route has a start and an end. Each is this route's own local minimum, with the reactants or the products side by side, and their lowest form can lie well under it. A site alone was relaxed once from the clean stack's structure, with no search for lower forms. Against 10 measured activation energies of H₂'s reaction with dangling bonds and of the H's loss, with zero-point terms, HSE06 was 0.35 eV off on average (16% of their size). That missed our marks, but beat predicting no change between like cases. The others' mean misses were: HISS 0.36 eV (17%), r²SCAN 0.39 eV (18%). At the Si and Ge of a channel, its barriers counted from H₂ in the gas were on average 0.33 eV too low (21%), and its energies to free an H atom 0.48 eV too high (18%). Some of the measured barriers count from H₂ dissolved in the oxide, which could move that first error by 0.1 eV (6%) either way. Those are all in Si, SiGe, SiC or SiO₂, and no other material's, passivant's or step's energy was checked."], "members": [{"member": "0%: a dangling bond on Si, backed by two Si and one O, with Si", "note": "In HSE06 and r²SCAN the step between the relaxed ends differs from its name, as Si91–N290 is bonded at both ends. In HSE06 and r²SCAN the H that is given off ends bonded to Si92, and not as a free atom. In HSE06 and r²SCAN an atom over 5 Å away moves by over 0.4 Å between the ends, so the energies may include a change in the stack itself. In r²SCAN another route's end, with the products placed otherwise, lies 0.24 eV under this one's, so the barrier from there is that much higher.", "HSE06": 0.69, "HISS": 0.76, "LC-ωPBE": 0.81, "r²SCAN": 0.4, "r²SCAN+rVV10": 0.14, "RPBE": 1.14}, {"member": "25%: a dangling bond on Si, backed by one Ge, one O and one Si, with Si₀.₇₅Ge₀.₂₅", "note": "In HSE06 and r²SCAN the step between the relaxed ends differs from its name, as Si91–N290 is bonded at both ends. In HSE06 and r²SCAN the H that is given off ends bonded to Si84, and not as a free atom. In r²SCAN another route's end, with the products placed otherwise, lies 0.90 eV under this one's, so the barrier from there is that much higher.", "HSE06": 0.59, "HISS": 0.67, "LC-ωPBE": 0.78, "r²SCAN": 0.3, "r²SCAN+rVV10": 0.04, "RPBE": 1.04}, {"member": "50%: a dangling bond on Si, backed by one Ge, one O and one Si, with Si₀.₅Ge₀.₅", "note": "In HSE06 the molecule starts bonded to Hf140, 1.70 eV under the separated parts, so the barrier from the start includes freeing it from there. In HSE06 and r²SCAN the H that is given off ends bonded to Si89, and not as a free atom. In HSE06 the path passes a well of at least 0.42 eV, so it is more than one step, and only one of its tops was climbed.", "HSE06": 1.19, "HISS": 1.24, "LC-ωPBE": 1.29, "r²SCAN": 0.92, "r²SCAN+rVV10": 0.66, "RPBE": 1.66}], "agreement": {"margin": 0.05, "all methods": {"on_each_member's_sign": {"agree": 2, "disagree": 0, "too_close_to_tell": 1}, "on_each_pair's_order": {"agree": 2, "disagree": 0, "too_close_to_tell": 1}}, "HISS against HSE06": {"on_each_member's_sign": {"agree": 3, "disagree": 0}, "on_each_pair's_order": {"agree": 3, "disagree": 0}, "mean_difference": 0.0667, "mean_absolute_difference_as_percent_of_the_mean_size": 8.1, "mean_absolute_difference_in_changes_between_members_as_percent_of_their_mean_size": 5.0}, "LC-ωPBE against HSE06": {"on_each_member's_sign": {"agree": 3, "disagree": 0}, "on_each_pair's_order": {"agree": 2, "disagree": 0, "too_close_to_tell": 1}, "mean_difference": 0.137, "mean_absolute_difference_as_percent_of_the_mean_size": 16.6, "mean_absolute_difference_in_changes_between_members_as_percent_of_their_mean_size": 15.0}, "r²SCAN against HSE06": {"on_each_member's_sign": {"agree": 3, "disagree": 0}, "on_each_pair's_order": {"agree": 3, "disagree": 0}, "mean_difference": -0.283, "mean_absolute_difference_as_percent_of_the_mean_size": 34.4, "mean_absolute_difference_in_changes_between_members_as_percent_of_their_mean_size": 3.3}, "r²SCAN+rVV10 against HSE06": {"on_each_member's_sign": {"agree": 2, "disagree": 0, "too_close_to_tell": 1}, "on_each_pair's_order": {"agree": 3, "disagree": 0}, "mean_difference": -0.543, "mean_absolute_difference_as_percent_of_the_mean_size": 66.0, "mean_absolute_difference_in_changes_between_members_as_percent_of_their_mean_size": 3.3}, "RPBE against HSE06": {"on_each_member's_sign": {"agree": 3, "disagree": 0}, "on_each_pair's_order": {"agree": 3, "disagree": 0}, "mean_difference": 0.457, "mean_absolute_difference_as_percent_of_the_mean_size": 55.5, "mean_absolute_difference_in_changes_between_members_as_percent_of_their_mean_size": 3.3}}}]}